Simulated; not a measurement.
{"formula": "Cu2NiSe2", "space_group": "Ibam", "property": "relaxed structure and formation energy", "method": {"name": "r²SCAN", "program": "dft", "known_error": "On magnetic metals in our tests, it missed measured formation enthalpies by 0.08 eV per atom and volumes by 2% on average. Its competing phases and elements may have used any of our builds. Put on one zero, their energies agreed within 0.13 meV per atom in nine of ten, but about one magnetic run in fifty ended in another state."}, "notes": ["A learned potential took the relaxation's first steps, and DFT finished it. No distortion of lower symmetry was looked for, except any that an order of spins or orbitals brings, so the crystal may be unstable against one.", "The hull is built from a list of measured and predicted phases of these elements, in the same method. Most of those were relaxed by a learned potential and then loosely by DFT, which in a few left the potential's cell as it was.", "In our tests the cohesive energies of 22 transition metals missed by 0.4 eV per atom on average, and a compound carries its elements' errors in proportion.", "The states at the Fermi level are averaged over about 0.1 eV.", "The formation energy is relative to fcc Cu, ferromagnetic fcc Ni and trigonal Se.", "Our list of phases has no other structure of this formula, so none was compared.", "r²SCAN can give a metal moments that are too large, or that the real one lacks, and can choose the wrong order."], "values": {"formation_energy_eV_per_atom": -0.15, "energy_above_hull_meV_per_atom": 86, "cohesive_energy_eV_per_atom": 3.65, "band_gap_eV": 0.0, "states_at_fermi_level_per_eV_per_atom": 0.69, "unenhanced_sommerfeld_coefficient_mJ_per_K2_per_mol_of_atoms": 1.63, "density_g_per_cm3": 7.44, "volume_Å3_per_atom": 15.35, "magnetic_order": "antiferromagnetic", "kind_of_order_is_decided_in_this_method": true, "net_moment_μB_per_formula_unit": 0.0, "dimensions_of_bonding": 3, "is_polar": false, "nearest_neighbours_Å": {"Ni–Se": 2.41, "Cu–Se": 2.44}, "neighbours": {"Cu": "5 Se at 2.44 to 2.65 Å, 2 Ni at 2.61 Å and 1 Cu at 3.09 Å [1 more Se at 3.41 Å]", "Ni": "4 Se at 2.41 Å, 2 Ni at 2.57 Å and 4 Cu at 2.61 Å [NiSe₄ tetrahedron, angles 105 to 115°]", "Se": "2 Ni at 2.41 Å and 5 Cu at 2.44 to 2.65 Å"}, "lowest_mixture_of_other_formulas": [{"formula": "CuNi2Se4", "space_group": "Fd-3m", "share_of_atoms": 0.7, "formation_energy_eV_per_atom": -0.337, "structure_is_from": "Alexandria"}, {"formula": "Cu", "share_of_atoms": 0.3}], "energy_above_that_mixture_meV_per_atom": 86}, "structure": {"cell": {"a": 5.833, "b": 10.22, "c": 5.148}, "sites": [["Cu", "8j", 0.1681, 0.3833, 0], ["Ni", "4a", 0, 0, 0.25], ["Se", "8j", 0.2518, 0.1382, 0]], "relaxed_in": "r²SCAN", "before_relaxation": {"source": "a calculated one from the Alexandria database", "space_group": "Ibam", "cell": {"a": 5.838, "b": 10.239, "c": 5.21}, "sites": [["Cu", "8j", 0.1581, 0.3899, 0], ["Ni", "4a", 0, 0, 0.25], ["Se", "8j", 0.2442, 0.1412, 0]]}}, "notes_on_the_results": {"notes": ["Through its 5 Se, Cu shares edges with 7 Cu and 2 Ni, and corners with 6 Cu (Cu–Se–Cu 106 to 179°) and 6 Ni. Through its 4 Se, Ni shares edges with 4 Cu and 2 Ni, and corners with 12 Cu."]}, "run_times": {"relaxation_and_ground_state": ["The learned potential PET-OMat, first guess at the structure, which DFT may not use (10 atoms): 11 s on 4 vCPUs (AMD EPYC).", "r²SCAN single point, 6 runs (10 atoms): from 13 s (240 k-points, light settings) to 54 s (240 k-points, spin-polarised, light settings) on 4 vCPUs, summing to 3.0 min.", "r²SCAN single point, 5 runs (spin-polarised): from 18 s to 65 s (both of those: 20 atoms, 120 k-points, light settings) on 16 vCPUs, summing to 2.7 min.", "r²SCAN relaxation, 3 runs (10 atoms): from 12 s (245 k-points, 6 steps) to 35 s (245 k-points, spin-polarised, 12 steps) on 16 vCPUs (AMD EPYC), summing to 61 s.", "r²SCAN single point, 4 runs (spin-polarised, light settings): from 43 s (20 atoms, 120 k-points) to 6.8 min (20 atoms, 128 k-points) on 16 vCPUs (AMD EPYC), summing to 12 min.", "r²SCAN single point with band energies (20 atoms, 300 k-points, bands at 162 k-points, spin-polarised): 95 s on 16 vCPUs (AMD EPYC).", "Together these used 4.9 vCPU-hours."]}}